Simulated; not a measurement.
{"formula": "Bi2InTaO7", "space_group": "Imma", "property": "electric field gradients and quadrupole couplings", "method": {"name": "r²SCAN", "program": "dft", "known_error": "In our tests on 74 crystals, 83 quadrupole couplings of various elements lay typically 10% from the measured ones, and within 25% four times in five, though small ones can be far off."}, "notes": ["The gradients are for atoms at rest. Vzz is the tensor's principal value of largest size. A coupling is the size of eQVzz/h, for the isotope's tabulated quadrupole moment Q (Stone, IAEA, INDC(NDS)-0833, 2021, and for Bi arXiv:2503.19488). A site's number counts its element's sites in the structure's order. The gradients are calculated with harder PAW data than usual, which can change the gradients at elements other than Bi by about a tenth.", "Spin–orbit coupling is left out, which can move the gradients at and beside Bi, In and Ta. In our tests it moved some heavy elements' by next to nothing, and Bi's in Bi₂Se₃ by over half.", "The remaining notes are on the crystal's structure and ground state.", "With spin–orbit coupling a gap in r²SCAN is usually too narrow, so it needn't be nearer the real one than the gap without."], "caution": "Some of these results are doubtful; see the notes after them.", "values": {"sites": {"Bi1": {"Vzz_1e21_V_per_m2": 30.8, "asymmetry": 0.41, "Vzz_axis": "along a", "isotope": "209Bi", "quadrupole_coupling_size_MHz": 314, "highest_NQR_line_MHz": 51.6}, "Bi2": {"Vzz_1e21_V_per_m2": -35.9, "asymmetry": 0.96, "Vzz_axis": "towards a neighbouring O", "isotope": "209Bi", "quadrupole_coupling_size_MHz": 367, "highest_NQR_line_MHz": 56.3}, "In": {"Vzz_1e21_V_per_m2": 11.7, "asymmetry": 0.6, "isotope": "115In", "quadrupole_coupling_size_MHz": 217, "highest_NQR_line_MHz": 35.2}, "Ta": {"Vzz_1e21_V_per_m2": 16.8, "asymmetry": 0.07, "isotope": "181Ta", "quadrupole_coupling_size_MHz": 1289, "highest_NQR_line_MHz": 276}, "O1": {"Vzz_1e21_V_per_m2": 0.72, "asymmetry": 0.35, "isotope": "17O", "quadrupole_coupling_size_MHz": 0.447, "highest_NQR_line_MHz": 0.131}, "O2": {"Vzz_1e21_V_per_m2": 1.53, "asymmetry": 0.45, "isotope": "17O", "quadrupole_coupling_size_MHz": 0.947, "highest_NQR_line_MHz": 0.274}, "O3": {"Vzz_1e21_V_per_m2": -2.46, "asymmetry": 0.24, "isotope": "17O", "quadrupole_coupling_size_MHz": 1.52, "highest_NQR_line_MHz": 0.452}, "O4": {"Vzz_1e21_V_per_m2": 2.7, "asymmetry": 0.26, "isotope": "17O", "quadrupole_coupling_size_MHz": 1.67, "highest_NQR_line_MHz": 0.495}}}, "structure": {"cell": {"a": 7.487, "b": 7.577, "c": 10.688}, "sites": [["Bi", "4a", 0, 0, 0], ["Bi", "4c", 0.25, 0.25, 0.25], ["In", "4d", 0.25, 0.25, 0.75], ["Ta", "4b", 0, 0, 0.5], ["O", "4e", 0, 0.25, 0.1296], ["O", "4e", 0, 0.25, 0.4536], ["O", "4e", 0, 0.25, 0.8493], ["O", "16j", 0.1947, 0.0258, 0.6258]], "relaxed_in": "r²SCAN", "starting_structure": "a calculated one from the Materials Project"}, "ground_state": {"method": "r²SCAN", "program": "dft", "energy_above_hull_meV_per_atom": 54, "magnetic_order": "none"}, "notes_on_the_results": {"notes": ["By Löwdin's projections, Bi1's p orbital along the axis of Vzz holds 0.46 electrons, and the two across it 0.52 each on average; Bi2's p orbital along the axis of Vzz holds 0.54 electrons, and the two across it 0.48 each on average. These counts move charge from anions to cations, so they compare only between sites with like neighbours, and to about 0.03 electron. In our tests an imbalance of under 0.2 electron followed the gradient poorly.", "Where the asymmetry is near 1, Vzz's sign and axis say little.", "The remaining notes are on the crystal's structure and ground state.", "Without spin–orbit coupling, a wide gap in r²SCAN of an oxide of Bi is typically within about 10% of the measured edge of absorption."]}, "run_times": {"this_property": ["r²SCAN single point with electric field gradients (22 atoms, 5×5×5 k-mesh, 800 eV cutoff): 63 s on 4 vCPUs (AMD EPYC).", "r²SCAN single point (22 atoms, 5×5×5 k-mesh): 28 s on 4 vCPUs (AMD EPYC).", "Together these used 6.1 vCPU-minutes."]}}